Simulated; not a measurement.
{"formula": "La6UO12", "space_group": "R-3", "property": "Seebeck coefficient against doping and temperature", "of": {"carriers": "holes"}, "method": {"name": "Boltzmann equation at a constant relaxation time, on HSE06's bands with spin–orbit coupling, as our own script fitted them to its levels and r²SCAN's", "program": "The DFT code and BoltzTraP2 26.3.1", "known_error": "In our only tests with gaps over 1 eV in r²SCAN, on three oxides and TiCoSb, whose gaps reach 2.2 eV, it fell short of all 14 measured coefficients, typically by a third."}, "notes": ["BoltzTraP2 interpolated the bands from 53 k-points that symmetry leaves distinct, and misses further points near the edges by about 4 meV.", "Each mass is that of one parabolic band with as many holes and the same conductivity or Seebeck coefficient.", "The values without an axis are for grains of all orientations side by side.", "While one sign of carrier conducts, the coefficient depends on how the relaxation time changes with energy, and not on its length. The second set of values has scattering in proportion to the density of states, which in doped crystals missed measurements by more, nearly always falling short, and sometimes had the wrong sign.", "Doping only moves the Fermi level in the static crystal's bands, which is crude at 10²¹ per cm³. Phonon drag and polarons are left out, and whether the crystal can be so doped or so heated isn't calculated.", "The remaining notes are on the crystal's structure and ground state.", "Where empty 5f levels set the gap, that in r²SCAN can be far narrower than a hybrid functional's, and we haven't tested it against measurement.", "With spin–orbit coupling a gap in r²SCAN is usually too narrow, so it needn't be nearer the real one than the gap without."], "caution": "Some of these results are doubtful; see the notes after them.", "structure": {"cell": {"a": 10.479, "c": 9.994}, "sites": [["La", "18f", 0.0437, 0.2533, 0.6465], ["U", "3a", 0, 0, 0], ["O", "18f", 0.0351, 0.2255, 0.4025], ["O", "18f", 0.0404, 0.1892, 0.8934]], "relaxed_in": "r²SCAN", "starting_structure": "a calculated one from the Materials Project"}, "values": {"net_doping_per_cm3": [1e+18, 1e+19, 1e+20, 1e+21], "seebeck_coefficient_microvolt_per_K": {"300 K": [813, 615, 416, 217], "600 K": [839, 641, 442, 240], "900 K": [852, 653, 455, 253]}, "seebeck_coefficient_with_scattering_by_density_of_states_microvolt_per_K": {"300 K": [825, 626, 428, 231], "600 K": [855, 656, 458, 256], "900 K": [863, 665, 466, 265]}, "seebeck_coefficient_by_axis_microvolt_per_K": {"a": {"300 K": [811, 612, 414, 214], "600 K": [834, 635, 437, 234], "900 K": [844, 646, 447, 246]}, "c": {"300 K": [854, 656, 457, 261], "600 K": [892, 693, 495, 294], "900 K": [905, 707, 508, 307]}}, "conductivity_over_relaxation_time_1e18_per_ohm_m_s": {"300 K": [0.004, 0.04, 0.4, 3.9], "600 K": [0.0032, 0.032, 0.32, 3.1], "900 K": [0.0025, 0.025, 0.25, 2.4]}, "conductivity_over_relaxation_time_by_axis_1e18_per_ohm_m_s": {"a": {"300 K": [0.0056, 0.056, 0.56, 5.4], "600 K": [0.0044, 0.044, 0.44, 4.2], "900 K": [0.0034, 0.034, 0.33, 3.2]}, "c": {"300 K": [0.00076, 0.0076, 0.076, 0.78], "600 K": [0.0009, 0.009, 0.09, 0.91], "900 K": [0.00091, 0.0091, 0.091, 0.92]}}, "fermi_level_below_the_valence_band_top_eV": {"300 K": [-0.2, -0.14, -0.08, -0.01], "600 K": [-0.43, -0.31, -0.19, -0.07], "900 K": [-0.67, -0.49, -0.32, -0.13]}, "conductivity_mass_in_electron_masses": {"300 K": [7.0, 7.0, 7.0, 7.2], "600 K": [8.8, 8.8, 8.8, 9.1], "900 K": [11, 11, 11, 12]}, "seebeck_mass_in_electron_masses": {"300 K": [12, 12, 12, 11], "600 K": [7.3, 7.3, 7.2, 6.8], "900 K": [5.3, 5.3, 5.3, 5.0]}, "highest_power_factor_over_relaxation_time_1e10_W_per_m_K2_s": {"300 K": 18, "600 K": 18, "900 K": 16}, "doping_at_that_power_factor_per_cm3": {"300 K": 1e+21, "600 K": 1e+21, "900 K": 1e+21}, "seebeck_coefficient_at_that_power_factor_microvolt_per_K": {"300 K": 217, "600 K": 240, "900 K": 253}, "gap_of_these_bands_eV": 3.61}, "ground_state": {"method": "r²SCAN", "program": "dft", "energy_above_hull_meV_per_atom": 0, "magnetic_order": "none"}, "notes_on_the_results": {"notes": ["The holes are so heavy that they may hop rather than move in bands, which the calculation assumes.", "The bands are r²SCAN's, corrected by a fit to HSE06's own levels at 36 k-points. Near the edges the fit misses a point that is left out of it by about 8 meV, on average.", "The bands have a gap of 3.61 eV, against a gap of 2.11 eV in r²SCAN with spin–orbit coupling. HSE06 places f bands only roughly, so these results would be unreliable if the narrow f bands of La and U lay near a band edge, which this calculation doesn't tell.", "Within 0.3 eV of their top, the valence bands have maxima at a point near k = (0.35, 0.35, 0.2) (one valley), at the zone-boundary point k = (0.5, 0.5, 0) (3 valleys, 0.03 eV lower), at a point near k = (0.5, −0.48, 0.23) (6 valleys, 0.04 eV lower), at a point near k = (0.35, −0.17, 0.02) (one valley, 0.16 eV lower) and further off at other points. Here k is in the reciprocal axes of the conventional cell. Valleys with a barrier of under 15 meV between them count as one.", "The highest power factor is sought among the dopings of 10¹⁷ to 10²¹ per cm³ that give the coefficient the carriers' own sign, and leave the Fermi level within 0.5 eV of the gap. At 300, 600 and 900 K it is still rising at one of those limits."]}, "run_times": {"this_property": ["r²SCAN+SOC single point with band energies, 4 runs (19 atoms, 54 k-points): from 20 s (bands at 30 k-points) to 47 s (bands at 50 k-points) on 16 vCPUs, summing to 1.8 min.", "Gaussian-process model of a hybrid's correction to the bands, 3 runs: 1 to 2 s each on 4 vCPUs (Intel Xeon), summing to 4 s.", "HSE06+SOC single point with band energies, 4 runs (19 atoms, 3×3×3 k-mesh, light settings): from 4.3 min (bands at 6 k-points) to 12 min (bands at 9 k-points) on 32 vCPUs (AMD EPYC), summing to 33 min.", "BoltzTraP2, band interpolation and Boltzmann transport (19 atoms, 19 bands, 53 irreducible k-points): 5 s on 4 vCPUs (Intel Xeon).", "BoltzTraP2, band interpolation and search for valleys (19 atoms, 19 bands, 53 irreducible k-points): 2 s on 4 vCPUs (Intel Xeon).", "Together these used 18 vCPU-hours."]}}